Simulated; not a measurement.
{"formula": "HoScO3", "space_group": "Pnma", "property": "band gap under pressure", "method": {"name": "r²SCAN, from cells of slightly less and more volume with the shape and atoms relaxed, at 0 K", "program": "our DFT code", "known_error": "In our tests of r²SCAN on nine mostly stiff crystals without moments, the gap's dE/d ln V was on average 1.0 eV from the measured one and its dE/dP 7 meV per GPa, though a soft crystal's error per GPa can be many times that; none of those tests used our PAW files with 4f in the core."}, "notes": ["With 4f held in the core, the band edges are those of the other electrons, and the real crystal may have a 4f level between them.", "The remaining notes are on the crystal's structure and ground state.", "Ho is calculated as trivalent, with its 4f electrons held in the core, so their moment and levels are left out. Its PAW file is pslibrary's, regenerated with an added f projector that was set by agreement with VASP.", "The gap in r²SCAN is usually too narrow, but the 4f levels that are left out, above all Pr's and Tb's, can really lie inside a wide gap, and make the real one narrower still."], "caution": "The crystal's structure or ground state is in some doubt; see the notes after the results.", "structure": {"cell": {"a": 5.691, "b": 7.894, "c": 5.388}, "sites": [["Ho", "4c", 0.064, 0.25, 0.4789], ["Sc", "4a", 0, 0, 0], ["O", "4c", 0.4416, 0.25, 0.6327], ["O", "8d", 0.1933, 0.5694, 0.6903]], "relaxed_in": "r²SCAN", "starting_structure": "a measured one from the Crystallography Open Database"}, "values": {"gap_slope_with_pressure_meV_per_GPa": 8.7, "gap_slope_with_log_volume_eV": -1.56, "least_direct_gap_slope_with_log_volume_eV": -1.56, "hydrostatic_bulk_modulus_GPa": 179}, "ground_state": {"method": "r²SCAN", "program": "our DFT code", "energy_above_hull_meV_per_atom": 21, "band_gap_eV": 5.12, "magnetic_order_without_4f_moments": "none"}, "notes_on_the_results": {"notes": ["With 2% less and more volume (steps of 0.02 in ln V), and the shape and atoms relaxed, the pressure changes by +3.73 and −3.41 GPa, which is a bulk modulus of 179 GPa. Each 1% of volume changes a by 0.20%, b by 0.50% and c by 0.30%.", "The r²SCAN gap changes by +29 meV when squeezed and by −33 meV when stretched, so dE/d ln V is −1.56 eV and dE/dP is 8.7 meV per GPa.", "The gap stays direct, so the least direct gap has nearly the same slope.", "The remaining notes are on the crystal's structure and ground state.", "Only estimates put some other structures of this formula higher, so one may still be lower. They rest on stored DFT results in VASP's r²SCAN, shifted by a fit to the scale of our DFT code's r²SCAN. Only the shift depends on structures that a learned potential relaxed."]}, "run_times": {"this_property": ["Our DFT code, r²SCAN relaxation in a fixed cell, 8 runs (20 atoms, 180 k-points): from 11 s (2 steps) to 23 s (5 steps) on 16 vCPUs (AMD EPYC), summing to 2.3 min.", "Our DFT code, r²SCAN single point with band energies, 3 runs (20 atoms, 36 k-points): from 9 s (bands at 60 k-points) to 9 s (bands at 44 k-points) on 16 vCPUs (AMD EPYC), summing to 27 s.", "Together these used 44 vCPU-minutes."]}}